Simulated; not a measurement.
{"formula": "ScZrMnNi3", "space_group": "R3m", "property": "Bader charges", "method": {"name": "r²SCAN, with Bader's analysis of the density", "program": "our DFT code", "known_error": "In our tests on over 100 crystals, our DFT code's and VASP's mean charges of an element differed by 0.01 e in the median, and by about 0.3 e at most, in perchlorates, where our DFT code's match a calculation with all the electrons."}, "notes": ["A Bader charge is not an oxidation state: in a salt it's usually smaller, and in an alloy it also counts how the atoms share the space.", "Our own script averages the atoms' charges, and gives any maximum of the density on a bond between two like atoms of a non-metal or metalloid to those atoms.", "Electrons between the atoms, as in an electride, count as an atom's unless the density has a maximum there.", "The remaining notes are on the crystal's structure and ground state.", "r²SCAN can give a metal moments that are too large, or that the real one lacks, and can choose the wrong order."], "structure": {"cell": {"a": 4.979, "c": 11.944}, "sites": [["Sc", "3a", 0, 0, 0], ["Zr", "3a", 0, 0, 0.251], ["Mn", "3a", 0, 0, 0.6263], ["Ni", "9b", 0.1669, 0.8331, 0.4591]], "relaxed_in": "r²SCAN", "starting_structure": "a calculated one from the Materials Project"}, "values": {"mean_charges_e": {"Sc": 1.48, "Zr": 1.35, "Mn": -0.09, "Ni": -0.91}, "mean_basin_volumes_Å3": {"Sc": 10.8, "Zr": 14.8, "Mn": 13.8, "Ni": 15.4}}, "ground_state": {"method": "r²SCAN", "program": "our DFT code", "energy_above_hull_meV_per_atom": 17, "magnetic_order": "ferromagnetic"}, "run_times": {"this_property": ["Our DFT code, r²SCAN single point with Bader charges (6 atoms, 10×10×10 k-mesh, spin-polarised): 90 s on 4 vCPUs (AMD EPYC)."]}}